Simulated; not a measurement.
{"material": "amorphous SiO₂/largely crystalline HfO₂ with an oxide layer of 50% Ge and 50% Ra", "family": "dipole layers between amorphous silica and largely crystalline hafnia", "design": {"dopant": "Ra", "codopant": "Ge", "share": 50}, "added_cations_1e14_per_cm2": {"Ge": 3.63, "Ra": 3.63}, "method": "Learned potentials made this structure. NEP89 quenched the two films, and PET-MAD relaxed them, and then, with every mass set to 25 u, melted the middle of the stack at 5000 K, held it at 3200 K for 4.5 ps, cooled it to 1400 K in 9 ps and then to 100 K, and relaxed it. r²SCAN at 500 eV (PAW, Γ point, dipole correction) then relaxed it for up to 12 steps, towards 0.12 eV/Å. Atoms tagged 0 stayed where the potentials put them, and those tagged 2 moved as one body. The undoped stacks' and crystalline oxides' values were calculated beforehand in the DFT code, with the same PAW files. A threshold shift is the vacuum step of a blank, which is the same stack with a layer of HfO₂, less this stack's.", "check_against_measurements": "This method missed its check: for six elements, differences between mean shifts were 0.32 V off, where 0.25 was allowed and predicting no change gives 0.44. That supports a large change's direction, and not its size. The other quantities are unchecked. No measured shift was compared for Ge. No measured shift was compared for Ra.", "limits": "There is no silicon channel, gate metal or fixed charge, and the layer was put at the interface by hand. The potentials have no explicit long-range electrostatics. PET-MAD's energies favour large dipoles more than r²SCAN's do, so it probably exaggerates differences between layers. The slab's free faces can set its gap. The melt's height is fixed by an assumed volume for each oxide, which the added thickness mostly repeats.", "note": "This is one small glass. Its step scatters from glass to glass by 0.6 to 1.2 V, depending on the layer, so only the mean of many is a prediction. A state's shares are as the DFT code divides it among the atoms, and another division would give other shares.", "zero_of_the_shifts": "The blank only adds HfO₂ to HfO₂, which should shift nothing, yet its vacuum step lies 0.26 ± 0.05 V from that of the stack with no layer, for an unknown cause. So the zero of these shifts is unsure by about that much, and those from the blank were mostly more negative than the measured ones.", "threshold_shift_of_all_cells_V": {"mean": -0.895, "standard_error": 0.082, "cells": 118, "mean_from_the_stack_with_no_layer": -0.644}, "r2SCAN": {"vacuum_step_hafnia_less_silica_eV": 0.001, "slab_gap_eV": 3.805, "highest_filled_state_shares": {"O": 0.95, "Si": 0.0, "Hf": 0.04, "Ra": 0.0, "Ge": 0.0}, "lowest_empty_state_shares": {"O": 0.67, "Si": 0.12, "Hf": 0.06, "Ra": 0.03, "Ge": 0.12}, "threshold_shift_V": -1.028, "largest_force_left_eV_per_angstrom": 0.066, "dopants": {"Ge": {"effective_coordination_number": 3.94, "oxygen_bond_angstrom": 1.75, "share_of_its_oxygens_on_Si": 0.5, "share_of_its_oxygens_on_Hf": 0.56}, "Ra": {"effective_coordination_number": 6.23, "oxygen_bond_angstrom": 2.8, "share_of_its_oxygens_on_Si": 0.05, "share_of_its_oxygens_on_Hf": 1.0}}, "Si_O_Si_bridges": 43, "oxygens_on_one_Si": 10, "O_O_bonds": 0}, "structure_from_the_learned_potentials": {"cell_angstrom": [10.5, 10.5, 30.0], "elements": "O Si O Si O O O O O O Si O Si O O O O Si O Si O O O Si O O Si O O O O Si Si Si O O Si O Si O O O O O O O Si Si Si O Si O Si Si O Si O O O O Si O Si Si O O O O O O Si O O Hf O O O O O O O Hf O O Hf O O Hf Hf Hf Hf O O O O O Hf O O O O O Hf O Hf Hf Hf O Hf O Hf Hf O O O Hf O Hf Hf O O O O Hf O O O O O O Hf O O Hf O O Hf O O Hf Hf O O O O Ra Ra Ra O O O Ge O O Ge O O Ge O O Ge O O Ra", "tags": "10001100010110110101101110011001111100011100111000100111100001000000010011211212221112221112221121211221212112211211211221221222211222112112221111111111111111111111", "positions_angstrom": [[1.682, 3.154, 10.662], [8.499, 0.38, 6.603], [6.005, 5.307, 8.195], [9.253, 5.872, 7.138], [7.23, 2.194, 12.207], [7.001, 3.672, 10.037], [2.183, 1.842, 8.384], [8.112, 10.235, 8.046], [0.698, 2.908, 6.463], [7.022, 8.767, 9.319], [9.8, 2.844, 7.31], [9.237, 5.648, 14.299], [2.1, 1.747, 9.969], [5.594, 0.103, 7.576], [3.095, 4.702, 12.211], [9.768, 9.444, 9.457], [1.512, 9.627, 8.052], [8.618, 8.22, 9.406], [10.091, 1.973, 8.647], [8.133, 8.451, 12.356], [4.41, 4.068, 9.984], [7.318, 10.379, 5.591], [6.498, 0.767, 10.091], [4.442, 4.932, 11.364], [3.528, 1.225, 10.557], [7.854, 5.862, 6.306], [1.434, 7.113, 6.289], [9.005, 1.078, 10.775], [2.757, 8.2, 10.013], [1.994, 0.681, 6.023], [9.397, 4.352, 7.676], [2.903, 8.636, 13.737], [10.05, 0.579, 9.659], [1.738, 3.825, 12.127], [3.203, 7.585, 12.564], [4.669, 6.462, 10.858], [5.011, 2.874, 6.388], [5.503, 6.865, 6.088], [4.252, 7.87, 6.096], [8.671, 7.762, 11.001], [4.793, 9.182, 11.197], [1.008, 0.624, 10.358], [9.069, 6.907, 8.401], [4.816, 9.271, 5.38], [9.24, 8.354, 13.651], [1.608, 8.171, 14.508], [7.07, 3.708, 11.655], [2.5, 8.381, 8.444], [2.096, 2.129, 6.779], [8.59, 2.023, 6.58], [3.883, 7.835, 11.12], [5.71, 4.23, 5.807], [5.738, 3.947, 9.071], [9.531, 4.542, 13.155], [8.347, 4.585, 12.076], [7.545, 0.852, 11.371], [0.456, 4.778, 12.423], [1.685, 7.072, 7.908], [0.053, 6.23, 6.17], [9.991, 10.393, 6.297], [1.025, 9.971, 6.522], [5.723, 4.416, 12.225], [6.66, 10.376, 8.758], [6.28, 5.552, 6.594], [3.852, 8.416, 7.562], [5.303, 1.534, 5.506], [3.381, 3.003, 6.354], [5.571, 2.79, 7.932], [1.128, 8.597, 5.694], [1.744, 2.658, 13.272], [5.718, 0.02, 5.953], [2.946, 6.941, 5.603], [9.549, 9.777, 18.84], [8.541, 8.096, 17.555], [6.348, 9.23, 22.801], [8.093, 5.265, 20.957], [1.007, 5.589, 20.939], [6.346, 3.983, 22.802], [0.601, 2.537, 16.073], [8.098, 3.657, 24.613], [8.098, 8.908, 24.614], [4.596, 5.097, 23.095], [2.902, 5.913, 18.974], [9.147, 6.5, 18.68], [1.027, 9.283, 18.387], [9.847, 9.231, 22.797], [1.104, 1.215, 24.56], [8.097, 10.346, 23.087], [2.988, 0.844, 20.307], [0.121, 9.274, 15.266], [2.205, 1.678, 17.055], [9.85, 1.256, 22.606], [4.598, 1.215, 24.56], [2.844, 3.984, 22.803], [1.319, 0.945, 18.822], [9.532, 3.111, 13.924], [4.598, 10.345, 23.088], [0.657, 7.949, 20.095], [1.095, 3.655, 24.62], [8.79, 9.544, 16.128], [9.381, 2.277, 19.394], [6.347, 6.507, 22.611], [2.846, 7.761, 24.192], [7.777, 7.909, 20.723], [2.846, 2.508, 24.187], [6.268, 6.322, 20.409], [9.847, 2.51, 24.188], [7.615, 7.073, 16.032], [4.141, 4.244, 19.029], [1.093, 8.908, 24.614], [1.097, 5.096, 23.095], [9.493, 6.895, 20.605], [6.567, 0.578, 18.87], [2.85, 1.261, 22.6], [8.041, 0.065, 20.987], [2.489, 7.094, 20.487], [4.593, 3.655, 24.616], [6.41, 9.421, 20.189], [4.604, 0.382, 14.717], [9.85, 3.98, 22.801], [8.09, 1.218, 24.558], [1.181, 0.035, 21.028], [1.103, 6.468, 24.564], [1.096, 10.347, 23.087], [10.459, 0.522, 14.277], [2.852, 6.511, 22.608], [2.846, 9.235, 22.805], [9.847, 6.507, 22.61], [8.099, 6.467, 24.566], [3.28, 1.536, 15.401], [9.869, 0.652, 20.314], [6.345, 1.258, 22.602], [4.598, 8.905, 24.614], [6.348, 7.759, 24.192], [2.835, 10.146, 13.026], [0.179, 8.027, 17.033], [9.847, 7.763, 24.19], [4.149, 8.914, 14.792], [4.691, 10.46, 20.912], [6.345, 2.51, 24.185], [8.099, 5.097, 23.093], [4.597, 6.464, 24.57], [1.383, 10.241, 16.554], [6.755, 8.529, 18.369], [3.778, 0.675, 18.175], [8.556, 1.42, 16.781], [0.445, 4.434, 18.627], [4.48, 7.614, 17.292], [2.751, 3.491, 17.705], [3.558, 2.681, 20.187], [5.565, 2.974, 18.065], [5.375, 1.271, 17.814], [7.574, 9.965, 12.223], [5.704, 5.569, 18.641], [8.186, 7.027, 14.427], [4.756, 5.044, 20.962], [5.009, 7.859, 20.4], [4.047, 0.158, 11.789], [5.139, 0.906, 12.907], [5.901, 0.735, 16.196], [0.459, 2.165, 14.349], [7.064, 7.426, 13.114], [2.793, 8.721, 19.127], [6.991, 2.71, 20.472]]}, "structure_after_r2SCAN": {"cell_angstrom": [10.5, 10.5, 30.0], "elements": "O Si O Si O O O O O O Si O Si O O O O Si O Si O O O Si O O Si O O O O Si Si Si O O Si O Si O O O O O O O Si Si Si O Si O Si Si O Si O O O O Si O Si Si O O O O O O Si O O Hf O O O O O O O Hf O O Hf O O Hf Hf Hf Hf O O O O O Hf O O O O O Hf O Hf Hf Hf O Hf O Hf Hf O O O Hf O Hf Hf O O O O Hf O O O O O O Hf O O Hf O O Hf O O Hf Hf O O O O Ra Ra Ra O O O Ge O O Ge O O Ge O O Ge O O Ra", "tags": "10001100010110110101101110011001111100011100111000100111100001000000010011211212221112221112221121211221212112211211211221221222211222112112221111111111111111111111", "positions_angstrom": [[1.601, 3.193, 10.643], [8.499, 0.38, 6.603], [6.005, 5.307, 8.195], [9.253, 5.872, 7.138], [7.191, 2.204, 12.204], [6.98, 3.662, 10.043], [2.183, 1.842, 8.384], [8.112, 10.235, 8.046], [0.698, 2.908, 6.463], [7.01, 8.769, 9.305], [9.8, 2.844, 7.31], [9.136, 5.685, 14.307], [2.074, 1.79, 9.98], [5.594, 0.103, 7.576], [3.016, 4.767, 12.143], [9.756, 9.447, 9.465], [1.512, 9.627, 8.052], [8.607, 8.218, 9.426], [10.091, 1.973, 8.647], [8.072, 8.456, 12.368], [4.394, 4.14, 9.945], [7.318, 10.379, 5.591], [6.499, 0.787, 10.067], [4.393, 4.979, 11.347], [3.506, 1.313, 10.581], [7.854, 5.862, 6.306], [1.434, 7.113, 6.289], [8.991, 1.096, 10.778], [2.751, 8.211, 10.011], [1.994, 0.681, 6.023], [9.397, 4.352, 7.676], [2.758, 8.776, 13.767], [10.042, 0.585, 9.68], [1.65, 3.896, 12.107], [3.164, 7.696, 12.632], [4.636, 6.529, 10.921], [5.011, 2.874, 6.388], [5.503, 6.865, 6.088], [4.252, 7.87, 6.096], [8.637, 7.768, 11.011], [4.733, 9.269, 11.211], [1.006, 0.634, 10.351], [9.069, 6.907, 8.401], [4.816, 9.271, 5.38], [9.149, 8.39, 13.665], [1.43, 8.324, 14.48], [7.02, 3.723, 11.667], [2.5, 8.381, 8.444], [2.096, 2.129, 6.779], [8.59, 2.023, 6.58], [3.842, 7.903, 11.183], [5.71, 4.23, 5.807], [5.738, 3.947, 9.071], [9.462, 4.604, 13.144], [8.259, 4.643, 12.076], [7.526, 0.868, 11.369], [0.373, 4.864, 12.379], [1.685, 7.072, 7.908], [0.053, 6.23, 6.17], [9.991, 10.393, 6.297], [1.025, 9.971, 6.522], [5.647, 4.404, 12.208], [6.66, 10.376, 8.758], [6.28, 5.552, 6.594], [3.852, 8.416, 7.562], [5.303, 1.534, 5.506], [3.381, 3.003, 6.354], [5.571, 2.79, 7.932], [1.128, 8.597, 5.694], [1.669, 2.768, 13.272], [5.718, 0.02, 5.953], [2.946, 6.941, 5.603], [9.273, 10.052, 18.855], [8.311, 8.347, 17.578], [6.022, 9.493, 22.882], [7.778, 5.506, 21.044], [0.655, 5.823, 20.977], [6.02, 4.246, 22.883], [0.414, 2.69, 16.061], [7.772, 3.92, 24.694], [7.772, 9.171, 24.695], [4.27, 5.36, 23.177], [2.578, 6.12, 19.01], [8.822, 6.754, 18.739], [0.756, 9.509, 18.498], [9.521, 9.494, 22.878], [0.778, 1.478, 24.642], [7.77, 10.609, 23.169], [2.716, 1.055, 20.393], [-0.03, 9.421, 15.345], [1.984, 1.852, 17.135], [9.524, 1.52, 22.688], [4.272, 1.478, 24.641], [2.518, 4.247, 22.884], [1.098, 1.147, 18.878], [9.464, 3.152, 13.847], [4.272, 10.608, 23.17], [0.328, 8.192, 20.172], [0.769, 3.918, 24.702], [8.609, 9.722, 16.083], [9.125, 2.541, 19.421], [6.021, 6.77, 22.692], [2.52, 8.024, 24.273], [7.491, 8.15, 20.779], [2.52, 2.771, 24.269], [5.967, 6.548, 20.502], [9.521, 2.774, 24.27], [7.532, 7.168, 16.053], [3.836, 4.457, 19.098], [0.766, 9.171, 24.696], [0.771, 5.358, 23.176], [9.192, 7.088, 20.667], [6.322, 0.841, 18.93], [2.523, 1.524, 22.681], [7.754, 0.331, 21.064], [2.13, 7.259, 20.547], [4.267, 3.918, 24.697], [6.166, 9.673, 20.222], [4.412, 0.56, 14.795], [9.524, 4.243, 22.883], [7.764, 1.481, 24.639], [0.861, 0.308, 21.102], [0.777, 6.73, 24.645], [0.77, 10.61, 23.168], [10.445, 0.59, 14.227], [2.526, 6.774, 22.689], [2.519, 9.498, 22.887], [9.52, 6.77, 22.692], [7.773, 6.73, 24.647], [3.0, 1.633, 15.417], [9.559, 0.926, 20.364], [6.019, 1.52, 22.683], [4.272, 9.168, 24.695], [6.022, 8.022, 24.274], [2.698, 10.24, 12.967], [-0.031, 8.208, 17.121], [9.521, 8.026, 24.271], [3.953, 9.097, 14.864], [4.408, 10.685, 20.991], [6.019, 2.773, 24.267], [7.773, 5.36, 23.174], [4.271, 6.727, 24.651], [1.139, 10.425, 16.64], [6.554, 8.822, 18.368], [3.557, 0.846, 18.206], [8.349, 1.636, 16.869], [0.124, 4.766, 18.409], [4.263, 7.84, 17.467], [2.482, 3.668, 17.766], [3.369, 2.865, 20.249], [5.269, 3.216, 18.081], [5.132, 1.508, 17.868], [7.522, 9.972, 12.189], [5.436, 5.747, 18.752], [8.101, 7.084, 14.458], [4.382, 5.341, 21.045], [4.796, 8.124, 20.338], [3.983, 0.236, 11.836], [5.037, 1.004, 12.969], [5.684, 1.0, 16.237], [0.39, 2.235, 14.357], [6.992, 7.437, 13.105], [2.492, 8.942, 19.272], [6.66, 2.984, 20.547]]}, "run_times": ["melt and quench of 2 cells with the learned potential PET-MAD, 64 runs (164 atoms): 2,034 to 4,594 s each on 4 vCPUs (AMD EPYC, Intel Xeon).", "r²SCAN relaxation, 128 runs (164 atoms): 271 to 3,019 s each on 16 vCPUs (AMD EPYC, Intel Xeon).", "HSE06 single point, 4 runs (164 atoms): 438 to 837 s each on 16 vCPUs (AMD EPYC, Intel Xeon)."]}